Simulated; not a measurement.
{"property": "hyperfine couplings of a paramagnetic defect, as ESR and ENDOR would see them", "host": "θ-Al₂O₃", "formula": "Al2O3", "defect": "N on a site of O next to an interstitial H", "symbol": "N_O–H_i", "charge": 1, "spin_S": "1/2", "lies_on": "site 3 of O's 3 kinds (3 Al at a mean 1.79 Å in the crystal)", "method": "Every coupling is calculated by DFT, and not measured, in the plane-wave PAW program VASP 6.6.1 (a patched build), with the tensors as in Szász, Hornos, Marsman and Gali (Phys. Rev. B 88, 075202). Each is under its method's name: the screened hybrid HSE06; DD-PBE0, an unscreened hybrid with a share of 1/ε∞ = 0.332 of exact exchange (with ε∞ from r²SCAN in our DFT code); the meta-GGA r²SCAN; or the GGA PBEsol. With less exact exchange a trapped carrier tends to spread further. The cell has 190 sites, on r²SCAN's lattice from our DFT code, with the Γ point alone, a cutoff of 400 eV and the PAW files Al_GW, H, N and O. The starting structure and the spin came from an earlier search over sites, shapes and spins, in r²SCAN and HSE06 in our DFT code. HSE06 relaxed it at that spin, aiming at forces under 0.05 eV/Å. Each method was then made self-consistent at that one structure and spin, from HSE06's orbitals. The contact term includes VASP's perturbative term for the core's polarisation at N and O, which VASP finds with a GGA's potential in every method. It leaves out the frozen core's polarisation at Al. The calculation is scalar-relativistic, with no spin–orbit coupling, and so has no g shift and no orbital term. It has no vibrations either. Nuclear spins, moments and abundances are from EasySpin's table, after Stone (IAEA INDC(NDS)-0658 and 0650).", "lab_check": "For nuclei other than transition-metal guests' own, the method passed its check against 73 measured couplings of 45 centres: HSE06's median error in a coupling's size was 7%, with 65 within 30%. DD-PBE0's was 7%, r²SCAN's 10% and PBEsol's 19%. HSE06's median error in 16 measured quadrupole couplings' sizes was 8%, and 58 of 71 centres had the point group of their source's model. Signs weren't checked, and many of the measured values were read from abstracts or from others' tables. Another 8 measured centres have no finished calculation.", "known_error": "In tests in HSE06 on a few centres, the largest coupling of the atom with the most spin changed by up to 7% in a cell twice as large (5 centres, in SiC, AlN, Si₃N₄ and HfO₂), by up to 3% with a higher cutoff and finer grids (9 centres), and by under 1% when relaxed further (10). In the first two of those tests, weaker couplings changed by up to 11% and 6%. All of those were at the Γ point. For five more centres in smaller cells of InGaZnO₄, In₂O₃ and ZnO, three of them at a mean-value point, the higher cutoff and finer grids changed none by over 4%. In narrower gaps the spin reaches further, and the errors are larger: for Se⁺ in Si, in PBEsol, 512 sites on a mesh changed the nearest Si's coupling by about 20%, and a weaker one by over a factor of two. Each PAW file was tested on a few small radicals or free ions, against all-electron X2C in PySCF in the same functional, with the coupling's operator by our own code. Each isotope below has VASP's error in a for the worst test with s-like spin, and for the worst with pure p or d spin, whose a comes from polarisation alone, where there was such a test. Those errors are percentages of the all-electron HSE06 value, and a positive one lies on the side away from zero. With p or d spin, much of r²SCAN's and PBEsol's difference from HSE06 in a is this error in the core's treatment, so b and the atoms' spins compare the functionals more fairly. The field gradients weren't tested in that way. Quadrupole couplings of B, Zn, Ga, Ge and In may be somewhat off. Searching 61 defects again, with three times the random moves, found a lower state at 7 of their 183 stable charges (4%).", "definitions": "Couplings are for H = S·A·I, with the state's whole spin S, and include the sign of the isotope's magnetic moment. The isotropic part a is the contact term. The axial part b is half of the dipolar principal value of largest size, so an axial tensor has a + 2b along its axis and a − b across it. At g = 2, 28.0 MHz splits a line by 1 mT. Vzz is the electric field gradient's principal value of largest size, and η is |Vxx − Vyy|/|Vzz|. In the methods other than HSE06, b and Vzz are from the principal values whose axes lie nearest to HSE06's. An atom's spin is the net spin, in electrons, of all the space that is nearer to it than to any other atom, so a vacancy's is shared among its neighbours. The parts by angular momentum are those within its PAW sphere, which misses much of a diffuse orbital and can take in some of a neighbour's. Places are in Å from the defect's middle. They and the axes are in the Cartesian frame of the primitive cell below. A small v is a vacancy.", "notes": ["In the search this charge was never the lowest, at any Fermi level in the gap, so it would be seen only out of equilibrium, as after light or irradiation.", "The quadrupole coupling of Al may be somewhat too small, through its PAW file."], "structure_in_HSE06": {"in_words": "One H lies between the sites, with 1 O at 1.07 Å. One N lies on a 3-fold site of O, with 3 Al at 1.82 to 1.91 Å. Those two atoms are 3.15 Å apart.", "atoms_as_element_x_y_z_spin": ["H -0.13 -1.46 0.58 0.00", "N 0.13 1.46 -0.58 0.85", "O 0.03 -1.47 -0.48 0.00", "O -0.35 -1.45 1.92 0.00", "Al -0.94 0.03 -0.93 0.01", "Al -0.84 2.98 -0.89 0.00", "Al 2.02 1.47 -0.27 0.00", "Al -0.89 -2.99 -0.93 0.00", "Al 2.10 -1.45 -0.28 0.00", "Al 0.57 -2.93 2.35 0.00", "Al 0.58 0.04 2.34 0.00", "O -2.10 -2.89 0.37 0.00", "O -2.13 -0.02 0.38 0.01", "O 1.83 -2.88 1.07 0.00", "Al -2.32 -1.44 1.74 0.00", "O 1.85 -0.03 1.08 0.00", "O -0.38 1.46 1.98 0.05"]}, "spin_on_all_atoms_by_element": {"HSE06": {"Al": 0.01, "H": 0.0, "N": 0.85, "O": 0.14}, "DD-PBE0": {"Al": 0.0, "H": 0.0, "N": 0.87, "O": 0.13}, "r²SCAN": {"Al": 0.0, "H": 0.0, "N": 0.84, "O": 0.16}, "PBEsol": {"Al": 0.01, "H": 0.0, "N": 0.78, "O": 0.21}}, "isotopes": {"¹⁴N": {"I": "1", "γ/2π_MHz/T": 3.078, "Q_barn": 0.02044, "natural_abundance_percent": 99.632, "tests_on_radicals": {"with s-like spin": {"all_electron_a_in_HSE06_MHz": 127, "VASP's_error_percent": {"HSE06": 2, "r²SCAN": 13, "PBEsol": 5}}, "with pure p spin": {"all_electron_a_in_HSE06_MHz": 26.2, "VASP's_error_percent": {"HSE06": 6, "r²SCAN": 67, "PBEsol": 22}}, "VASP's_error_in_b_in_HSE06_percent": 3}}, "¹H": {"I": "1/2", "γ/2π_MHz/T": 42.577, "natural_abundance_percent": 99.9885, "tests_on_radicals": {"with s-like spin": {"all_electron_a_in_HSE06_MHz": 1440, "VASP's_error_percent": {"HSE06": 0, "r²SCAN": 1, "PBEsol": 0}}}}, "¹⁷O": {"I": "5/2", "γ/2π_MHz/T": -5.774, "Q_barn": -0.0256, "natural_abundance_percent": 0.038, "tests_on_radicals": {"with s-like spin": {"all_electron_a_in_HSE06_MHz": -275, "VASP's_error_percent": {"HSE06": 3, "r²SCAN": 15, "PBEsol": 6}}, "with pure p spin": {"all_electron_a_in_HSE06_MHz": -58.8, "VASP's_error_percent": {"HSE06": 5, "r²SCAN": 69, "PBEsol": 19}}, "VASP's_error_in_b_in_HSE06_percent": 2}}, "²⁷Al": {"I": "5/2", "γ/2π_MHz/T": 11.103, "Q_barn": 0.1466, "natural_abundance_percent": 100.0, "tests_on_radicals": {"with s-like spin": {"all_electron_a_in_HSE06_MHz": 640, "VASP's_error_percent": {"HSE06": -1, "r²SCAN": -5, "PBEsol": 0}}, "with pure p spin": {"all_electron_a_in_HSE06_MHz": -118, "VASP's_error_percent": {"HSE06": 4, "r²SCAN": 11, "PBEsol": -4}}, "VASP's_error_in_b_in_HSE06_percent": 0}}}, "about_the_shells": "No symmetry was imposed on the runs. The approximate point group has those of the crystal's operations that keep the nearby atoms within 0.07 Å (0.2 Å in a flexible network, if its bonds match), and the main spins and their couplings within 15%, in HSE06 or on a mesh if one was run. Spins and tensors are averaged over it, since the supercell and its k-point often have less symmetry than the defect. Where they split like nuclei by more than that, the group found is too low. A shell is the nuclei of one element that lie about as far from the defect's middle and whose principal values match within about 5% of the largest, by symmetry or by chance. Its values are their mean, and its place, neighbours and axis are those of one of them. Only the defect's own atoms, those with the most spin and the most strongly coupled are given, and none that lies nearly as close to the defect's image in the next cell. The values are for one frozen structure, whose spin can be gathered on fewer atoms than ESR finds. A real centre that hops or tunnels between like distortions shows their average, and one on another of the host's sites may differ.", "approximate_point_group": "C1", "shells": [{"nucleus": "¹⁴N", "count": 1, "role": "the defect's own and the one with the most spin in HSE06", "place_Å": "0.13 1.46 -0.58", "neighbours": "3 Al at 1.82 to 1.91 Å", "spin_on_each_atom": {"HSE06": 0.853, "DD-PBE0": 0.867, "r²SCAN": 0.838, "PBEsol": 0.777}, "spin_in_its_sphere_in_HSE06": {"s": 0.02, "p": 0.545}, "isotropic_a_MHz": {"HSE06": 24.4, "DD-PBE0": 26.3, "r²SCAN": 48.8, "PBEsol": 18.7}, "core's_part_of_a_in_HSE06_MHz": -39.3, "axial_b_MHz": {"HSE06": 39.9, "DD-PBE0": 40.3, "r²SCAN": 39.8, "PBEsol": 36.3}, "principal_values_in_HSE06_MHz": [104, -15.6, -15.3], "axis_of_b_in_HSE06": "-0.25 0.00 0.97", "quadrupole_coupling_eQVzz/h_MHz": {"HSE06": 5.56, "DD-PBE0": 5.63, "r²SCAN": 5.46, "PBEsol": 5.06}, "η_in_HSE06": 0.13}, {"nucleus": "¹H", "count": 1, "role": "the defect's own", "place_Å": "-0.13 -1.46 0.58", "from_the_nearest_atom_with_the_most_spin_Å": 3.15, "neighbours": "1 O at 1.07 Å", "spin_on_each_atom": {"HSE06": 0.0, "DD-PBE0": 0.0, "r²SCAN": 0.0, "PBEsol": 0.0}, "isotropic_a_MHz": {"HSE06": 0.1, "DD-PBE0": 0.1, "r²SCAN": 0.08, "PBEsol": 0.07}, "axial_b_MHz": {"HSE06": 2.18, "DD-PBE0": 2.21, "r²SCAN": 2.13, "PBEsol": 2.03}, "principal_values_in_HSE06_MHz": [4.45, -2.14, -2.03], "axis_of_b_in_HSE06": "0.06 0.95 -0.31"}, {"nucleus": "¹⁷O", "count": 1, "place_Å": "-0.38 1.46 1.98", "from_the_nearest_atom_with_the_most_spin_Å": 2.6, "neighbours": "3 Al at 1.75 to 1.89 Å", "spin_on_each_atom": {"HSE06": 0.055, "DD-PBE0": 0.05, "r²SCAN": 0.062, "PBEsol": 0.079}, "spin_in_its_sphere_in_HSE06": {"s": 0.003, "p": 0.046}, "isotropic_a_MHz": {"HSE06": -22.1, "DD-PBE0": -23.0, "r²SCAN": -25.0, "PBEsol": -18.8}, "core's_part_of_a_in_HSE06_MHz": 7.6, "axial_b_MHz": {"HSE06": -9.64, "DD-PBE0": -8.94, "r²SCAN": -10.9, "PBEsol": -13.0}, "principal_values_in_HSE06_MHz": [-41.4, -12.5, -12.5], "axis_of_b_in_HSE06": "-0.21 0.01 0.98", "quadrupole_coupling_eQVzz/h_MHz": {"HSE06": 3.18, "DD-PBE0": 3.28, "r²SCAN": 2.93, "PBEsol": 2.54}, "η_in_HSE06": 0.41}, {"nucleus": "²⁷Al", "count": 1, "place_Å": "-0.94 0.03 -0.93", "from_the_nearest_atom_with_the_most_spin_Å": 1.82, "neighbours": "3 O at 1.72 to 1.85 Å and 1 N at 1.82 Å", "spin_on_each_atom": {"HSE06": 0.005, "DD-PBE0": 0.005, "r²SCAN": 0.003, "PBEsol": 0.006}, "spin_in_its_sphere_in_HSE06": {"s": -0.004, "p": -0.004, "d": 0.005}, "isotropic_a_MHz": {"HSE06": -37.8, "DD-PBE0": -39.4, "r²SCAN": -40.1, "PBEsol": -33.8}, "axial_b_MHz": {"HSE06": -0.95, "DD-PBE0": -0.92, "r²SCAN": -0.78, "PBEsol": -1.01}, "principal_values_in_HSE06_MHz": [-39.7, -37.4, -36.4], "axis_of_b_in_HSE06": "0.76 -0.63 0.16", "quadrupole_coupling_eQVzz/h_MHz": {"HSE06": 13.3, "DD-PBE0": 13.4, "r²SCAN": 12.9, "PBEsol": 12.9}, "η_in_HSE06": 0.5}, {"nucleus": "²⁷Al", "count": 1, "place_Å": "-0.84 2.98 -0.89", "from_the_nearest_atom_with_the_most_spin_Å": 1.83, "neighbours": "3 O at 1.75 to 1.79 Å and 1 N at 1.83 Å", "spin_on_each_atom": {"HSE06": 0.004, "DD-PBE0": 0.004, "r²SCAN": 0.001, "PBEsol": 0.004}, "spin_in_its_sphere_in_HSE06": {"s": -0.004, "p": -0.004, "d": 0.004}, "isotropic_a_MHz": {"HSE06": -33.3, "DD-PBE0": -34.7, "r²SCAN": -35.4, "PBEsol": -29.8}, "axial_b_MHz": {"HSE06": -0.8, "DD-PBE0": -0.78, "r²SCAN": -0.64, "PBEsol": -0.84}, "principal_values_in_HSE06_MHz": [-34.9, -33.0, -32.1], "axis_of_b_in_HSE06": "0.78 0.59 0.19", "quadrupole_coupling_eQVzz/h_MHz": {"HSE06": 5.77, "DD-PBE0": 5.8, "r²SCAN": 5.56, "PBEsol": 5.71}, "η_in_HSE06": 0.18}, {"nucleus": "²⁷Al", "count": 1, "place_Å": "2.02 1.47 -0.27", "from_the_nearest_atom_with_the_most_spin_Å": 1.91, "neighbours": "5 O at 1.87 to 2.03 Å and 1 N at 1.91 Å", "spin_on_each_atom": {"HSE06": -0.002, "DD-PBE0": -0.002, "r²SCAN": -0.004, "PBEsol": -0.001}, "spin_in_its_sphere_in_HSE06": {"s": -0.003, "p": -0.004, "d": 0.001}, "isotropic_a_MHz": {"HSE06": -28.4, "DD-PBE0": -29.5, "r²SCAN": -30.0, "PBEsol": -25.8}, "axial_b_MHz": {"HSE06": 0.8, "DD-PBE0": 0.78, "r²SCAN": 0.64, "PBEsol": 0.82}, "principal_values_in_HSE06_MHz": [-29.5, -29.0, -26.8], "axis_of_b_in_HSE06": "0.86 -0.01 0.51", "quadrupole_coupling_eQVzz/h_MHz": {"HSE06": -6.69, "DD-PBE0": -6.72, "r²SCAN": -6.62, "PBEsol": -6.74}, "η_in_HSE06": 0.71}, {"nucleus": "¹⁷O", "count": 1, "place_Å": "0.94 1.46 -3.37", "from_the_nearest_atom_with_the_most_spin_Å": 2.9, "neighbours": "3 Al at 1.75 to 1.87 Å", "spin_on_each_atom": {"HSE06": 0.021, "DD-PBE0": 0.02, "r²SCAN": 0.024, "PBEsol": 0.029}, "spin_in_its_sphere_in_HSE06": {"s": 0.001, "p": 0.016}, "isotropic_a_MHz": {"HSE06": -3.75, "DD-PBE0": -4.21, "r²SCAN": -4.6, "PBEsol": -1.97}, "core's_part_of_a_in_HSE06_MHz": 2.83, "axial_b_MHz": {"HSE06": -3.75, "DD-PBE0": -3.55, "r²SCAN": -4.31, "PBEsol": -4.8}, "principal_values_in_HSE06_MHz": [-11.2, -0.01, 0.01], "axis_of_b_in_HSE06": "-0.24 -0.01 0.97", "quadrupole_coupling_eQVzz/h_MHz": {"HSE06": 3.69, "DD-PBE0": 3.72, "r²SCAN": 3.51, "PBEsol": 3.37}, "η_in_HSE06": 0.33}, {"nucleus": "¹⁷O", "count": 1, "place_Å": "-1.21 2.93 -2.61", "from_the_nearest_atom_with_the_most_spin_Å": 2.84, "neighbours": "3 Al at 1.75 to 1.88 Å", "spin_on_each_atom": {"HSE06": 0.012, "DD-PBE0": 0.011, "r²SCAN": 0.013, "PBEsol": 0.016}, "spin_in_its_sphere_in_HSE06": {"p": 0.01}, "isotropic_a_MHz": {"HSE06": -2.28, "DD-PBE0": -2.52, "r²SCAN": -2.68, "PBEsol": -1.2}, "core's_part_of_a_in_HSE06_MHz": 1.68, "axial_b_MHz": {"HSE06": -2.4, "DD-PBE0": -2.27, "r²SCAN": -2.73, "PBEsol": -2.94}, "principal_values_in_HSE06_MHz": [-7.07, 0.13, 0.1], "axis_of_b_in_HSE06": "0.66 -0.51 0.55", "quadrupole_coupling_eQVzz/h_MHz": {"HSE06": 3.0, "DD-PBE0": 3.01, "r²SCAN": 2.82, "PBEsol": 2.73}, "η_in_HSE06": 0.14}], "agreement_between_methods": {"about": "Each is against HSE06. The overlap is 1 − Σ|s − s′|/Σ(|s| + |s′|) over all atoms, and is 1 where their spins are the same. The counts and the mean are over the shells above that have a principal value of 5 MHz or more in HSE06, and the mean is of the changes' sizes, in the principal value whose axis lies nearest to that of HSE06's largest.", "DD-PBE0": {"overlap_of_the_atoms'_spins": 0.99, "shells_with_the_same_sign_of_a": "7 of 7", "same_strongest_shell": true, "mean_change_in_the_largest_principal_value_percent": 2}, "r²SCAN": {"overlap_of_the_atoms'_spins": 0.98, "shells_with_the_same_sign_of_a": "7 of 7", "same_strongest_shell": true, "mean_change_in_the_largest_principal_value_percent": 12}, "PBEsol": {"overlap_of_the_atoms'_spins": 0.93, "shells_with_the_same_sign_of_a": "7 of 7", "same_strongest_shell": true, "mean_change_in_the_largest_principal_value_percent": 7}}, "host_crystal": {"space_group": "C2/m", "primitive_cell_Å": ["0.0000 2.9100 0.0000", "-1.3533 0.0000 5.4554", "5.9045 -1.4550 -0.0128"], "supercell_matrix": [[4, -1, 0], [1, -1, -2], [3, 2, 1]], "nearest_image_Å": 12.9}, "run_times": ["a rough start in PBEsol or PBEsol+U, an HSE06 relaxation, and the couplings in HSE06 and then in the three other methods, in VASP (191 atoms): 6,960 s on 16 vCPUs (AMD EPYC)."]}